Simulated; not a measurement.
{"formula": "Bi4V2O11", "space_group": "P-1", "property": "lattice thermal conductivity", "of": {"temperature_K": 300}, "method": {"name": "the phonons' Boltzmann equation with three-phonon, four-phonon and isotope scattering, and wave-like tunnelling between branches, on forces from r²SCAN", "program": "The DFT code, phono3py 4.13 and FourPhonon 1.3, with our own scripts for the force constants", "known_error": "In our tests near 300 K, some in PBEsol, crystals that were too anharmonic for this method or had imaginary modes came out at 0.3 to 4 times the measured value."}, "notes": ["The crystal is taken as perfectly ordered, and any mixing of its elements on one kind of site, as in a solid solution, would usually lower the conductivity, and greatly if their masses differ widely.", "An element's sites are numbered in the order in which the structure lists them.", "Wavevectors q are in the reciprocal axes of the conventional cell.", "The vibrations are calculated without spin–orbit coupling, which can shift them with such heavy atoms."], "caution": "Some of these results are doubtful; see the notes after them.", "values": {"conductivity_W_per_m_K": null}, "structure": {"cell": {"a": 5.675, "b": 5.665, "c": 8.167, "alpha": 72.41, "beta": 86.84, "gamma": 85.68}, "sites": [["Bi", "2i", 0.2508, 0.4685, 0.6642], ["Bi", "2i", 0.2617, 0.085, 0.346], ["V", "2i", 0.2283, 0.7528, 0.0264], ["O", "1a", 0, 0, 0], ["O", "2i", 0.0168, 0.7629, 0.4939], ["O", "2i", 0.1142, 0.4876, 0.1516], ["O", "2i", 0.3386, 0.7291, 0.8324], ["O", "2i", 0.4376, 0.8053, 0.1438], ["O", "2i", 0.4877, 0.2574, 0.4879]], "relaxed_in": "r²SCAN", "starting_structure": "a calculated one from the Alexandria database"}, "ground_state": {"method": "r²SCAN", "program": "dft", "energy_above_hull_meV_per_atom": 11, "magnetic_order": "none"}, "notes_on_the_results": {"notes": ["The conductivity isn't settled, since at 300 K the calculated widths of its phonons are on average 9.6% of their frequencies, and we trust this perturbation theory only up to 8%. The fitted force constants give no imaginary phonon.", "The solution itself came to 1.11 W/(m K), as a mean over directions. That and the figures below may be far off, and count as no values. In our tests, crystals that were too anharmonic mostly came out at 0.4 to 0.9 times their measured conductivities, but CuI at 4 times. The force constants were fitted to the forces in 142 randomly displaced supercells, with Born charges found by perturbation theory with r²SCAN.", "By direction, the solution came to 1.20 W/(m K) along a, 1.23 along b and 0.87 along c, and its principal values are 0.86, 1.11 and 1.37. The lowest lies 9° from c.", "The heat capacity is 2.27 MJ/(m³ K). In displacements as large as classical thermal motion's, the cubic forces are 15% of the harmonic ones. The strongest bonds set that figure, which says little of a loosely held atom. Over all the modes, most of which carry little heat, the phonons' widths are on average 9.6% of their frequencies. Four-phonon collisions make 25% of the scattering of those that carry the heat.", "Half of the heat is carried by phonons below 64 cm⁻¹, and nine tenths below 427, in a spectrum that reaches 949 and whose widest gap runs from 518 to 717. Half is carried by free paths of over 0.97 nm, in modes that hold 5.5% of the heat capacity. Half is carried by phonons that are faster than 1.7 km/s, and half by those that live longer than 0.86 ps. These medians follow whichever modes still carry the heat, so more scattering can raise them.", "By frequency, in steps of 100 cm⁻¹ from zero, the shares of the heat are 58, 10, 10, 10, 6 and 0%, with 5% above 600. By branch, counted from the lowest at each wavevector, the first 6 carry 15, 22, 8, 2, 2 and 3%, and the other 45 together 48%.", "These are the 8 modes with the largest shares of the heat on this mesh of 405 wavevectors, each with its number of equivalent wavevectors, its frequency, speed and lifetime, and their joint share: branch 2 at q = (0, 1/9, 1/5), ×2, 20 cm⁻¹, 2.1 km/s, 18 ps, 2.8%; branch 2 at q = (0, 1/9, 0), ×2, 16 cm⁻¹, 2.3 km/s, 18 ps, 2.6%; branch 2 at q = (1/9, 0, 0), ×2, 15 cm⁻¹, 2.2 km/s, 14 ps, 1.8%; branch 1 at q = (0, 1/9, 0), ×2, 14 cm⁻¹, 2.0 km/s, 13 ps, 1.6%; branch 2 at q = (0, 0, 1/5), ×2, 21 cm⁻¹, 2.2 km/s, 7.7 ps, 1.4%; branch 1 at q = (1/9, 0, 0), ×2, 13 cm⁻¹, 2.0 km/s, 12 ps, 1.3%; branch 3 at q = (1/9, 0, 0), ×2, 24 cm⁻¹, 3.5 km/s, 3.9 ps, 1.3%; branch 2 at q = (1/9, 1/9, 0), ×2, 21 cm⁻¹, 2.2 km/s, 9.3 ps, 1.2%. The modes nearest Γ also stand for the longer waves that the mesh misses, so their shares, and those of the lowest frequencies, depend on the mesh. The four-phonon rates are sampled at random, so the lifetime and share of a mode that is scattered mostly that way can be far off.", "It would be 17% higher without four-phonon scattering, the same with one isotope of each element, and the same by relaxation times, which treat every collision as resisting the flow. Tunnelling between modes gives 57% of it, or 0.63 W/(m K), which is left out of the shares of the heat above. Our own correction for the longest sound waves, which phono3py's mesh samples poorly, gives 4% of the conductivity. In grains of 100 nm, whose walls scatter every phonon, it is 1.08 W/(m K), or 97% as much. Of the heat in those grains, tunnelling aside, half is carried below 74 cm⁻¹ and nine tenths below 438, and the lowest three branches carry 42%. With the bulk crystal's tunnelling, the conductivity within such a grain is 1.17 W/(m K) along a, 1.19 along b and 0.84 along c. Tunnelling isn't calculated again for the mean values without four-phonon scattering, with one isotope of each element and in grains, but is held at 0.63 W/(m K).", "By the fitted force constants, the lowest optical mode at Γ is 50 cm⁻¹, with 60% of its kinetic energy on O (26% on O5 and 23% on O3), 24% on Bi (21% on Bi2) and 16% on V; and the lowest mode of the waves that double the cell, at q = (0, 0, 1/2), is 28 cm⁻¹, with 41% of its kinetic energy on Bi (31% on Bi1 and 11% on Bi2), 41% on O (18% on O3 and 16% on O5) and 18% on V. Under 40 cm⁻¹ the fit can be off by tens of cm⁻¹, and can hide a weak instability.", "At 300 K its phonons are strongly damped. Heat then also shifts their frequencies, which is left out, and can change the value by a third or more.", "A separate calculation of its harmonic spectrum, by frozen waves, found no imaginary mode at its own wavevectors.", "The remaining notes are on the crystal's structure and ground state.", "Such an estimate is often off by about 10 meV per atom. The estimate rests on a structure that a learned potential relaxed, and DFT didn't.", "Another structure of this formula, one from the Materials Project in space group P2_1/c, lies 5 meV per atom below the crystal.", "Without spin–orbit coupling, a wide gap in r²SCAN of an oxide of Bi is typically within about 10% of the measured edge of absorption."]}, "run_times": {"this_property": ["Drawing of randomly displaced supercells: 3 s on 4 vCPUs (AMD EPYC).", "r²SCAN single point, 104 runs: from 8 s (68 atoms, 4 k-points) to 42 s (85 atoms, 2×2×2 k-mesh) on 16 vCPUs, summing to 30 min.", "r²SCAN single point, 42 runs: from 17 s (51 atoms, 4 k-points) to 46 s (85 atoms, 2 k-points) on 4 vCPUs (AMD EPYC), summing to 23 min.", "r²SCAN DFPT permittivity and Born charges with their ground state (17 atoms, 72 k-points, further k-points of its own for the field's response): 49 s on 16 vCPUs (AMD EPYC).", "phono3py and FourPhonon, phonon Boltzmann transport with three-phonon scattering and randomly sampled four-phonon processes, after a fit of force constants to given forces (17 atoms, 405 three-phonon q-points): 12 min on 16 vCPUs (Intel Xeon).", "Together these used 13 vCPU-hours."]}}